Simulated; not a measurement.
{"formula": "Tb6NiBr10", "space_group": "P-1", "property": "effective masses", "method": {"name": "r²SCAN+rVV10 without spin–orbit coupling or phonons, as the bare bands' conductivity masses, averaged over each edge's carriers at 300 K", "program": "Our DFT code and BoltzTraP2 26.3.1", "known_error": "We have no test on the edges of a gap that may lie between d levels, whose masses depend strongly on the functional."}, "notes": ["A carrier's mass is the harmonic mean over directions.", "The distance to the next band is the least at one k-point, among the states within 0.1 eV of the edge.", "Real 4f levels, which are left out, can lie within the gap, and then take the place of a band edge.", "Coordinates of k are in the reciprocal axes of the conventional cell.", "The remaining notes are on the crystal's structure and ground state.", "Tb is calculated as trivalent, with its 4f electrons held in the core, so their moment and levels are left out. Its PAW file is pslibrary's, regenerated with an added f projector that was set by agreement with VASP."], "caution": "The crystal's structure or ground state is in some doubt; see the notes after the results.", "values": {"electron_mass_mₑ": 0.75, "electron_masses_by_direction_mₑ": {"at 18° from c": 0.49, "at 21° from the normal to the bc plane": 0.71, "at 10° from the normal to the ac plane": 1.7}, "electron_density_of_states_mass_mₑ": 1.1, "effective_density_of_conduction_states_at_300_K_per_cm3": 2.9e+19, "conduction_bottom_at": "zone-boundary point k = (0.5, −0.5, 0)", "distance_to_the_next_conduction_band_eV": 0.11, "hole_mass_mₑ": 1.5, "hole_masses_by_direction_mₑ": {"at 10° from b": 0.77, "at 26° from the normal to the bc plane": 1.9, "at 12° from the normal to the ab plane": 5.2}, "hole_density_of_states_mass_mₑ": 2.2, "effective_density_of_valence_states_at_300_K_per_cm3": 8.5e+19, "valence_top_at": "zone-boundary point k = (0.5, 0, 0)", "distance_to_the_next_valence_band_eV": 0.11}, "structure": {"cell": {"a": 7.196, "b": 8.998, "c": 8.997, "alpha": 108.64, "beta": 97.29, "gamma": 106.09}, "sites": [["Tb", "2i", 0.0248, 0.6997, 0.9051], ["Tb", "2i", 0.1212, 0.0412, 0.7513], ["Tb", "2i", 0.3643, 0.1383, 0.1795], ["Ni", "1a", 0, 0, 0], ["Br", "2i", 0.0888, 0.3703, 0.8192], ["Br", "2i", 0.2033, 0.7304, 0.6392], ["Br", "2i", 0.2676, 0.0856, 0.4646], ["Br", "2i", 0.3705, 0.4686, 0.2772], ["Br", "2i", 0.4492, 0.8168, 0.0885]], "relaxed_in": "r²SCAN+rVV10", "starting_structure": "a calculated one from the Materials Project"}, "ground_state": {"method": "r²SCAN+rVV10", "program": "our DFT code", "energy_above_hull_meV_per_atom": 0, "magnetic_order_without_4f_moments": "none"}, "notes_on_the_results": {"notes": ["The remaining notes are on the crystal's structure and ground state.", "At its size, the gap in r²SCAN+rVV10 is typically 20 to 40% too narrow, by our tests, and can be under half the real one."]}, "run_times": {"this_property": ["Our DFT code, r²SCAN+rVV10 single point with band energies, 5 runs (17 atoms, 48 k-points): from 16 s (bands at 62 k-points) to 43 s (bands at 320 k-points) on 16 vCPUs (AMD EPYC), summing to 2.7 min.", "BoltzTraP2, band interpolation and Boltzmann transport (17 atoms, 6 bands, 584 irreducible k-points): 6 s on 4 vCPUs (AMD EPYC).", "Together these used 44 vCPU-minutes."]}}